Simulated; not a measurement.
{"formula": "SrSn3O4", "space_group": "P-62c", "property": "quasiparticle band gap", "method": {"name": "G₀W₀ from r²SCAN, without phonons or spin–orbit coupling, but for the values that name the coupling", "program": "dft", "known_error": "In our tests on 25 oxides such as SnO₂, CaO and LaAlO₃, G₀W₀ from r²SCAN missed 12 measured band gaps by 0.4 eV on average, either way, and lay 0.3 above 13 edges of absorption."}, "notes": ["For the gap with spin–orbit coupling, each band edge is moved as the coupling moves it in r²SCAN.", "Excitons absorb light below this gap: by some tens of meV in a covalent semiconductor, by up to several tenths of an eV in an oxide, and by 1 to 4 eV where molecular ions or separate groups, such as NO₂⁻ or VO₄³⁻, hold them.", "The DFT code gives the quasiparticle levels, and our own scripts extrapolate them in plane waves and k-points and interpolate them onto a denser mesh of k-points."], "structure": {"cell": {"a": 7.501, "c": 5.97}, "sites": [["Sr", "2c", "1/3", "2/3", 0.25], ["Sn", "6h", 0.3423, 0.1632, 0.25], ["O", "2d", "2/3", "1/3", 0.25], ["O", "6g", 0.3898, 0, 0]], "relaxed_in": "r²SCAN", "starting_structure": "a calculated one, made by putting other elements into a structure from the Materials Project or the Crystallography Open Database and relaxing it with the learned potential PET-OMat"}, "values": {"band_gap_eV": 2.92, "gap_type": "direct", "valence_top_at": "Γ", "conduction_bottom_at": "Γ", "least_direct_gap_eV": 2.92, "numerical_error_eV": 0.06, "quasiparticle_weight_at_valence_top": 0.78, "quasiparticle_weight_at_conduction_bottom": 0.8, "gap_between_the_same_states_in_r²SCAN_eV": 2.0, "gap_between_the_same_states_with_bare_exchange_eV": 7.2, "band_gap_with_spin_orbit_eV": 2.91, "least_direct_gap_with_spin_orbit_eV": 2.91}, "ground_state": {"method": "r²SCAN", "program": "dft", "energy_above_hull_meV_per_atom": 72, "band_gap_eV": 2.0, "band_gap_with_spin_orbit_eV": 2.0, "magnetic_order": "none"}, "notes_on_the_results": {"notes": ["On 27 k-points, with the screening and the empty bands cut off at 100 eV, G₀W₀'s gap is an unconverged 2.67 eV. Extrapolating the mesh, from 12 and 27 points, changes that by +0.01 eV. Extrapolating the basis, by runs with harder PAW files and cutoffs of up to 260 eV on a coarser mesh, and by a remainder that is fitted to higher cutoffs in small cells, changes it by +0.25 eV. The numerical error is about ±0.06 eV, mostly from the basis.", "Spin–orbit coupling changes r²SCAN's gap by under 0.02 eV."]}, "run_times": {"this_property": ["G₀W₀@r²SCAN quasiparticle energies with their ground state, 4 runs (16 atoms): from 11 s (2 k-points, 737 bands, 100 eV screening cutoff) to 45 s (2 k-points, 1,500 bands, 165 eV screening cutoff) on 4 vCPUs (AMD EPYC), summing to 2.1 min.", "G₀W₀@r²SCAN quasiparticle energies with their ground state, 2 runs (16 atoms): 19 s (3×3×3 k-mesh, 737 bands, 100 eV screening cutoff) and 46 s (2 k-points, 2,870 bands, 260 eV screening cutoff) on 16 vCPUs (AMD EPYC).", "r²SCAN single point with band energies (16 atoms, 36 k-points, bands at 6 k-points): 12 s on 4 vCPUs (AMD EPYC).", "r²SCAN+SOC single point with band energies (16 atoms, 36 k-points, with a search for the band edges over many further k-points): 19 s on 16 vCPUs (AMD EPYC).", "Together these used 32 vCPU-minutes."]}}